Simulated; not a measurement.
{"formula": "Ba5Ag2P", "space_group": "C2/c", "property": "magnetic ground state among collinear orders", "method": {"name": "r²SCAN", "program": "dft", "known_error": "On metals with no moment on V to Ni or in an f shell in our tests, it told rightly whether a magnet has a net moment or is an antiferromagnet in 4 of 7, gave moments to 7 of 18 that have no magnetic order, and made weak magnets' moments several times too large. Its competing phases and elements may have used any of our builds. Put on one zero, their energies agreed within 0.13 meV per atom in nine of ten, but about one magnetic run in fifty ended in another state."}, "notes": ["The moments are spins alone, and a site's is that within a sphere whose radius is about 0.4 of its atom's shortest bond.", "A label such as Ba1 counts that element's sites, in the structure's order."], "caution": "Some of these results are doubtful; see the notes after them.", "values": {"magnetic_order": "antiferromagnetic", "kind_of_order_is_decided_in_this_method": true, "net_moment_μB_per_formula_unit": 0.0, "list_of_orders": [{"order": "the ground state's order", "energy_meV_per_magnetic_atom": -19.0}, {"order": "no moments", "energy_meV_per_magnetic_atom": 0}]}, "structure": {"cell": {"a": 20.154, "b": 8.058, "c": 8.769, "beta": 97.94}, "sites": [["Ba", "4e", 0, 0.0725, 0.25], ["Ba", "8f", 0.1008, 0.3886, 0.9185], ["Ba", "8f", 0.2108, 0.0665, 0.2972], ["Ag", "8f", 0.0983, 0.2075, 0.5626], ["P", "4c", 0.25, 0.25, 0]], "relaxed_in": "r²SCAN", "starting_structure": "a calculated one from the Alexandria database"}, "ground_state": {"method": "r²SCAN", "program": "dft", "energy_above_hull_meV_per_atom": 49}, "notes_on_the_results": {"notes": ["By their coarse meshes of k-points, the list's energies can be several meV off.", "Spins are opposed in all of the Ag–Ag pairs at 5.18 Å and in none at 5.49 Å. The spins form alternating (1 1 −2) layers, 1.6 to 2.2 Å apart. Only some starts reach its moments, and DFT often gives such a metal moments that the real one lacks, so this one's may not be real.", "This is the lowest state found from nine collinear starts. The list's distances and energies, per Ag, are from rougher runs with fewer k-points, on the structure relaxed from parallel spins. With the two compared states relaxed and with the full k-points, this state lies 27 meV per Ag below the state without moments."]}}